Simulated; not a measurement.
{"formula": "Pd5Cu2Ag5", "space_group": "C2/m", "property": "plasma frequency and Fermi velocity", "method": {"name": "r²SCAN", "program": "The DFT code and BoltzTraP2 26.3.1", "known_error": "In our tests on 28 metals, its plasma frequencies missed the measured ones by 13% in the median and were mostly too high, most of all in the magnets Fe and FeSn, at 1.7 and 2.6 times the measured."}, "notes": ["BoltzTraP2 interpolated the bands from 6860 irreducible k-points. The sums over the Fermi surface are at 300 K, without spin–orbit coupling. The plasma frequency is Drude's, unscreened. All electrons are taken to have one mean free path λ, which isn't calculated. Correlations that make electrons heavier are left out."], "structure": {"cell": {"a": 11.91, "b": 3.887, "c": 8.93, "beta": 117.14}, "sites": [["Pd", "2a", 0, 0, 0], ["Pd", "4i", 0.0772, 0, 0.7491], ["Pd", "4i", 0.1681, 0, 0.497], ["Cu", "4i", 0.4172, 0, 0.7444], ["Ag", "2d", 0, 0.5, 0.5], ["Ag", "4i", 0.2471, 0, 0.2517], ["Ag", "4i", 0.3375, 0, 0.0008]], "relaxed_in": "r²SCAN", "starting_structure": "a calculated one from the Alexandria database"}, "values": {"plasma_frequency_eV": 5.74, "rms_fermi_velocity_1e5_m_per_s": 7.8, "resistivity_times_mean_free_path_1e-16_ohm_m2": 12.2, "lowest_plasma_frequency_eV": 5.49, "highest_plasma_frequency_eV": 6.01, "resistivity_times_mean_free_path_along_best_axis_1e-16_ohm_m2": 11.4, "resistivity_times_mean_free_path_along_worst_axis_1e-16_ohm_m2": 13.1}, "ground_state": {"method": "r²SCAN", "program": "dft", "energy_above_hull_meV_per_atom": 43, "magnetic_order": "none"}, "notes_on_the_results": {"notes": ["The plasma frequency is 6.01 eV along b, 5.71 at 2° from the normal to the bc plane and 5.49 at 2° from c, with a root mean square of 5.74. On their own k-mesh, these sums have 0.32 states per eV and atom at the Fermi level.", "The resistivity times λ is 11.4 × 10⁻¹⁶ Ω m² at 8° from the normal to the bc plane, 12.3 along b and 13.1 at 8° from c, with a harmonic mean of 12.2."]}, "run_times": {"this_property": ["r²SCAN single point with band energies, 20 runs (12 atoms, 240 k-points): from 19 s (bands at 124 k-points) to 53 s (bands at 762 k-points) on 16 vCPUs, summing to 13 min.", "BoltzTraP2, band interpolation and Boltzmann transport, 4 runs (12 atoms, 6 bands): from 10 s (124 irreducible k-points) to 30 s (2,378 irreducible k-points) on 4 vCPUs (Intel Xeon), summing to 67 s.", "BoltzTraP2, band interpolation and Boltzmann transport (12 atoms, 6 bands, 6,860 irreducible k-points): 2.2 min on 32 vCPUs (Intel Xeon).", "Together these used 4.6 vCPU-hours."]}}